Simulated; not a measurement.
{"formula": "Rb4NpO5", "space_group": "I4", "property": "refractive index and optical absorption", "method": {"name": "r²SCAN by independent particles, moved to HSE06's gap, without excitons, local fields, phonons or spin–orbit coupling", "program": "dft", "known_error": "We have no test on magnets, and in our tests on 54 other crystals with direct gaps over 1.2 eV, it missed the refractive index measured below the gap by 3% on average."}, "notes": ["Spin–orbit coupling, which is left out, splits a partly filled f shell, and may change the gap and this spectrum markedly.", "The onsets share the error of HSE06's gap. We have no test on such magnets, and in our tests on four magnetic dioxides of actinides HSE06 missed the measured gap by 0.3 eV on average.", "The remaining notes are on the crystal's structure and ground state.", "A partly filled 5f shell has several states in r²SCAN, and a calculation can end in one that is up to 0.1 eV per atom above the lowest, with another gap and another ranking of the magnetic orders.", "The ground state's moments on neptunium are the spins alone, without the orbital moments that spin–orbit coupling brings. The real moments on neptunium, and their order, may be quite different, or they may vanish.", "r²SCAN puts the filled 5f levels of neptunium too high and the empty ones too low, so the real gap may be much wider than r²SCAN's, as it was by 1.5 to 2 eV in our tests of three dioxides.", "With spin–orbit coupling a gap in r²SCAN is usually too narrow, so it needn't be nearer the real one than the gap without.", "r²SCAN can choose the wrong magnetic order, or give one to a crystal that really has none."], "caution": "Some of these results are doubtful; see the notes after them.", "structure": {"cell": {"a": 8.691, "c": 5.479}, "sites": [["Rb", "8c", 0.0983, 0.3, 0], ["Np", "2a", 0, 0, 0.4817], ["O", "2a", 0, 0, 0.0972], ["O", "8c", 0.073, 0.218, 0.4989]], "relaxed_in": "r²SCAN", "starting_structure": "a calculated one from the Alexandria database"}, "values": {"refractive_index_at_long_wavelengths": 1.75, "electronic_permittivity": 3.05, "refractive_index_at_589_nm": 1.78, "refractive_index_at_589_nm_by_polarisation": {"across c": 1.81, "along c": 1.72}, "birefringence_at_long_wavelengths": 0.084, "birefringence_at_589_nm": 0.085, "abbe_number": 35, "onset_of_direct_absorption_at_1_per_μm_eV": 4.57, "onset_above_band_gap_eV": 0.77, "onset_of_direct_absorption_at_10_per_μm_eV": 4.94, "direct_absorption_at_589_nm_per_μm": 0, "efficiency_of_an_ideal_solar_cell_0.5_μm_thick_by_direct_absorption_percent": 0.0}, "ground_state": {"method": "r²SCAN", "program": "dft", "energy_above_hull_meV_per_atom": 7, "magnetic_order": "antiferromagnetic"}, "notes_on_the_results": {"notes": ["Every transition is moved up by 2.03 eV, which makes the least direct gap 3.82 eV, as in HSE06. That is also its band gap, to within 0.02 eV.", "The transition across r²SCAN's least direct gap is forbidden or nearly so: its Kane energy 2|p|²/m is under 0.01 eV. No transition at that point up to 3.0 eV higher has a mean Kane energy of 1 eV.", "Direct absorption that is under 1 per μm, but can still matter in a thick piece, begins at the least direct gap of 3.82 eV.", "Some polarisation reaches 1 per μm at 4.56 eV, and at 4.91 eV all of them do, a spread of 0.36 eV. By axis, it is first reached at 4.56 eV across c and 4.85 eV along c. In between, the strongest absorption falls back to 0.09 per μm, at 4.81 eV.", "Up to 11 eV, the mean ε₂, smoothed by 0.1 eV, has 6 peaks, of which the lowest in energy and the most prominent are 1.3 at 5.0 eV, 2.4 at 5.5 eV, 3.3 at 7.8 eV and 4.3 at 8.9 eV.", "The shift exceeds the gap that it corrects, so the strength of the absorption near the edge is uncertain. Where that absorption is strong, the index is uncertain too, even at long wavelengths. In a magnet one shift for all transitions is crude, and those within an ion's own shell, which colour many such crystals, are missing. With Np, spin–orbit coupling could lower the edge by anything from almost nothing to about 1.2 eV, and no value from this spectrum is corrected for that. If p, d or f levels of Np form a band edge, spin–orbit coupling mixes them, which can brighten a weak or forbidden transition, though not one that parity forbids, and can shrink the spread between polarisations. r²SCAN misplaces the f levels of Np, so the transitions from or to them are unreliable.", "The order of its spins splits polarisations that the given structure makes alike, so the spread of the onsets is unsure, and the birefringence may owe something to that order."]}, "run_times": {"this_property": ["HSE06 single point with band energies, 2 runs (20 atoms, 18 k-points, bands at 6 k-points, spin-polarised): 5.0 to 15 min each on 16 vCPUs.", "PBEsol+U single point, 2 runs (20 atoms, 8 k-points, spin-polarised): 32 to 36 s each on 4 vCPUs (Intel Xeon).", "PBEsol+U search for the lowest filling of the orbitals (20 atoms, 8 k-points, spin-polarised, light settings): 29 s on 4 vCPUs (Intel Xeon).", "r²SCAN single point with independent-particle optics, 2 runs (20 atoms, 128 k-points, spin-polarised): 1.8 min (1 k-point for the optics, 57 empty bands) and 60 min (103 empty bands, k·p interpolation between the k-points) on 16 vCPUs.", "Together these used 22 vCPU-hours."]}}